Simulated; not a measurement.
{"material": "amorphous Ga₀.₈Ti₀.₂O₁.₆ on GaN", "family": "amorphous insulators on GaN and silicon carbide", "design": {"channel": "GaN", "host": "Ga", "guest": "Ti", "share": 0.2, "nitrogen": 0}, "what": "one periodic stack of amorphous Ga₀.₈Ti₀.₂O₁.₆ and GaN(0001), with two interfaces", "formula": "Ga160Ti10H18N120O89", "method": "Quenched from the melt with the learned potential PET-MAD, and partly relaxed in r²SCAN with the channel's inner planes held. The barriers use this stack's line-up, HSE06 edges for the channel, and dielectric-dependent PBE0 edges for the vibrating glass. The channel is two mirrored halves, whose backs are capped with hydrogen and face each other across a gap.", "check_against_measurements": {"summary": "Barriers for holes were compared with 18 photoemission values from three groups, mostly of simple oxides on GaN. A change of insulator within one group's values was 0.63 eV off, against 1.03 eV for predicting no change, but among the metal oxides alone it was hardly better than predicting no change. Barriers for electrons failed the same check (1.6 eV off, no better than no change), and oxynitrides, the interface's own dipole and the other properties are unchecked.", "properties": {"barrier for holes": {"bar": "missed, with an error in a change of 0.63 eV, where 0.5 was allowed and predicting no change gives 1.03", "least_change_taken_as_resolved": "0.65 eV"}}, "failed": {"barrier for electrons": "an error in a change of 1.63 eV, against a bar of 0.50 and 1.60 for predicting no change"}}, "known_limit": "Against 12 measured cases on GaN and SiC, ten of this method's conduction edges were within about 0.8 eV, as often high as low. MgO's was about 3 eV too low, and that of an oxide of Al and Ti 1.5 eV too high. So a change in the barrier for electrons between insulators was no better than predicting none.", "caveats": ["By our own rule, a cell is partly crystallised if its cations' strongest Bragg peak is over half a perfect crystal's. Glassy ones have 0.15 to 0.4 of it, and some lie between.", "The hybrid's gaps of these glasses can miss those of real films by about 2 eV either way. Silica's is 9.9 eV against a measured 8.9 (Afanas'ev and Stesmans, 2000), and MgO's barriers on GaN are 2.3 eV for holes and 0.1 for electrons, against a measured 1.2 and 2.8 (Supardan and colleagues, 2019)."], "against_photoemission": "This very pair wasn't compared. In the check's Ga₂O₃ on GaN, the insulator's conduction edge over the channel's valence edge is 0.38 eV below one group's measured value, and the barrier for holes is within 0.1 eV of one group's measured value. This design may miss by another amount.", "quench_ps": 13.8, "partly_crystallised": false, "strongest_bragg_peak_of_the_cations": 0.269, "barriers_ev": {"electrons": 0.725, "holes": 1.133}, "r2scan_gap_at_one_k_point_ev": 1.76, "largest_force_left_ev_angstrom": 0.032, "structure_from_learned_potential": {"lattice_angstrom": [[9.567, 5.524, 0.0], [-9.567, 5.524, 0.0], [0.0, 0.0, 47.423]], "sites_fractional": [["Ga", 0.0037, 0.4948, 0.5931], ["Ga", 0.1653, 0.8313, 0.5921], ["Ga", 0.0007, 0.9986, 0.5878], ["Ga", 0.1688, 0.3271, 0.5895], ["Ga", 0.3338, 0.6685, 0.5911], ["Ga", 0.339, 0.1656, 0.5915], ["Ga", 0.4979, 0.5001, 0.5903], ["Ga", 0.6701, 0.8375, 0.5962], ["Ga", 0.5029, 0.0004, 0.5926], ["Ga", 0.6668, 0.3334, 0.5932], ["Ga", 0.8356, 0.667, 0.5896], ["Ga", 0.8409, 0.1682, 0.5931], ["N", 0.1653, 0.6647, 0.5784], ["N", 0.3347, 0.9966, 0.5786], ["N", 0.1727, 0.1628, 0.5763], ["N", 0.3325, 0.5001, 0.5777], ["N", 0.5039, 0.8342, 0.5791], ["N", 0.5019, 0.3343, 0.5779], ["N", 0.6671, 0.67, 0.579], ["N", 0.8318, 0.999, 0.5782], ["N", 0.6719, 0.1696, 0.5793], ["N", 0.8361, 0.4973, 0.5793], ["N", 0.001, 0.8301, 0.5765], ["N", 0.0028, 0.331, 0.5776], ["Ga", 0.1661, 0.6662, 0.5373], ["Ga", 0.3334, 0.9992, 0.5373], ["Ga", 0.168, 0.1664, 0.536], ["Ga", 0.3332, 0.5003, 0.5367], ["Ga", 0.5015, 0.8339, 0.5378], ["Ga", 0.5003, 0.3332, 0.5369], ["Ga", 0.6667, 0.6685, 0.5374], ["Ga", 0.8316, 0.9996, 0.5372], ["Ga", 0.6677, 0.1673, 0.5378], ["Ga", 0.8338, 0.4988, 0.5375], ["Ga", 0.0006, 0.8326, 0.5361], ["Ga", 0.9996, 0.3327, 0.5369], ["N", 0.0, 0.5, 0.5234], ["N", 0.1667, 0.8333, 0.5234], ["N", 0.0, 0.0, 0.5234], ["N", 0.1667, 0.3333, 0.5234], ["N", 0.3333, 0.6667, 0.5234], ["N", 0.3333, 0.1667, 0.5234], ["N", 0.5, 0.5, 0.5234], ["N", 0.6667, 0.8333, 0.5234], ["N", 0.5, 0.0, 0.5234], ["N", 0.6667, 0.3333, 0.5234], ["N", 0.8333, 0.6667, 0.5234], ["N", 0.8333, 0.1667, 0.5234], ["Ga", 0.0, 0.5, 0.4821], ["Ga", 0.1667, 0.8333, 0.4821], ["Ga", 0.0, 0.0, 0.4821], ["Ga", 0.1667, 0.3333, 0.4821], ["Ga", 0.3333, 0.6667, 0.4821], ["Ga", 0.3333, 0.1667, 0.4821], ["Ga", 0.5, 0.5, 0.4821], ["Ga", 0.6667, 0.8333, 0.4821], ["Ga", 0.5, 0.0, 0.4821], ["Ga", 0.6667, 0.3333, 0.4821], ["Ga", 0.8333, 0.6667, 0.4821], ["Ga", 0.8333, 0.1667, 0.4821], ["N", 0.1667, 0.6667, 0.4686], ["N", 0.3333, 1.0, 0.4686], ["N", 0.1667, 0.1667, 0.4686], ["N", 0.3333, 0.5, 0.4686], ["N", 0.5, 0.8333, 0.4686], ["N", 0.5, 0.3333, 0.4686], ["N", 0.6667, 0.6667, 0.4686], ["N", 0.8333, 1.0, 0.4686], ["N", 0.6667, 0.1667, 0.4686], ["N", 0.8333, 0.5, 0.4686], ["N", 0.0, 0.8333, 0.4686], ["N", 1.0, 0.3333, 0.4686], ["Ga", 0.1667, 0.6667, 0.4273], ["Ga", 0.3333, 1.0, 0.4273], ["Ga", 0.1667, 0.1667, 0.4273], ["Ga", 0.3333, 0.5, 0.4273], ["Ga", 0.5, 0.8333, 0.4273], ["Ga", 0.5, 0.3333, 0.4273], ["Ga", 0.6667, 0.6667, 0.4273], ["Ga", 0.8333, 1.0, 0.4273], ["Ga", 0.6667, 0.1667, 0.4273], ["Ga", 0.8333, 0.5, 0.4273], ["Ga", 0.0, 0.8333, 0.4273], ["Ga", 1.0, 0.3333, 0.4273], ["N", 0.0, 0.5, 0.4138], ["N", 0.1667, 0.8333, 0.4138], ["N", 0.0, 0.0, 0.4138], ["N", 0.1667, 0.3333, 0.4138], ["N", 0.3333, 0.6667, 0.4138], ["N", 0.3333, 0.1667, 0.4138], ["N", 0.5, 0.5, 0.4138], ["N", 0.6667, 0.8333, 0.4138], ["N", 0.5, 0.0, 0.4138], ["N", 0.6667, 0.3333, 0.4138], ["N", 0.8333, 0.6667, 0.4138], ["N", 0.8333, 0.1667, 0.4138], ["Ga", 0.0, 0.5, 0.3726], ["Ga", 0.1667, 0.8333, 0.3726], ["Ga", 0.0, 0.0, 0.3726], ["Ga", 0.1667, 0.3333, 0.3726], ["Ga", 0.3333, 0.6667, 0.3726], ["Ga", 0.3333, 0.1667, 0.3726], ["Ga", 0.5, 0.5, 0.3726], ["Ga", 0.6667, 0.8333, 0.3726], ["Ga", 0.5, 0.0, 0.3726], ["Ga", 0.6667, 0.3333, 0.3726], ["Ga", 0.8333, 0.6667, 0.3726], ["Ga", 0.8333, 0.1667, 0.3726], ["N", 0.1667, 0.6667, 0.3591], ["N", 0.3333, 1.0, 0.3591], ["N", 0.1667, 0.1667, 0.3591], ["N", 0.3333, 0.5, 0.3591], ["N", 0.5, 0.8333, 0.3591], ["N", 0.5, 0.3333, 0.3591], ["N", 0.6667, 0.6667, 0.3591], ["N", 0.8333, 1.0, 0.3591], ["N", 0.6667, 0.1667, 0.3591], ["N", 0.8333, 0.5, 0.3591], ["N", 0.0, 0.8333, 0.3591], ["N", 1.0, 0.3333, 0.3591], ["H", 0.3333, 1.0, 0.3376], ["H", 0.1667, 0.1667, 0.3376], ["H", 0.3333, 0.5, 0.3376], ["H", 0.5, 0.8333, 0.3376], ["H", 0.6667, 0.6667, 0.3376], ["H", 0.6667, 0.1667, 0.3376], ["H", 0.8333, 0.5, 0.3376], ["H", 0.0, 0.8333, 0.3376], ["H", 1.0, 0.3333, 0.3376], ["Ga", 0.9987, 0.4937, 0.9987], ["Ga", 0.1632, 0.8308, 0.0009], ["Ga", 0.0049, 0.0026, 0.0002], ["Ga", 0.1687, 0.3316, 0.002], ["Ga", 0.3359, 0.6637, 0.9996], ["Ga", 0.3365, 0.1659, 0.0034], ["Ga", 0.5002, 0.4998, 0.001], ["Ga", 0.6665, 0.8347, 0.9989], ["Ga", 0.4944, 0.9955, 0.9989], ["Ga", 0.6651, 0.3334, 0.0027], ["Ga", 0.8358, 0.6711, 0.9991], ["Ga", 0.8276, 0.1628, 0.0006], ["N", 0.1655, 0.6615, 0.0119], ["N", 0.3316, 0.9958, 0.0143], ["N", 0.169, 0.1665, 0.0147], ["N", 0.3337, 0.4988, 0.0145], ["N", 0.4995, 0.8325, 0.0133], ["N", 0.5014, 0.3353, 0.0153], ["N", 0.6673, 0.6683, 0.0127], ["N", 0.8351, 0.9997, 0.0129], ["N", 0.6611, 0.1626, 0.0137], ["N", 0.8365, 0.5023, 0.0126], ["N", 0.0, 0.835, 0.0145], ["N", 0.9978, 0.3288, 0.0135], ["Ga", 0.1667, 0.6656, 0.0541], ["Ga", 0.3335, 0.9989, 0.0551], ["Ga", 0.1664, 0.1663, 0.0555], ["Ga", 0.3337, 0.5003, 0.0552], ["Ga", 0.5002, 0.8334, 0.0543], ["Ga", 0.5003, 0.3341, 0.0558], ["Ga", 0.6672, 0.6674, 0.0542], ["Ga", 0.8336, 0.9996, 0.0544], ["Ga", 0.6654, 0.1653, 0.0549], ["Ga", 0.8347, 0.5014, 0.0544], ["Ga", 0.0, 0.8338, 0.055], ["Ga", 0.9996, 0.3329, 0.0547], ["N", 0.0, 0.5, 0.0683], ["N", 0.1667, 0.8333, 0.0683], ["N", 0.0, 0.0, 0.0683], ["N", 0.1667, 0.3333, 0.0683], ["N", 0.3333, 0.6667, 0.0683], ["N", 0.3333, 0.1667, 0.0683], ["N", 0.5, 0.5, 0.0683], ["N", 0.6667, 0.8333, 0.0683], ["N", 0.5, 0.0, 0.0683], ["N", 0.6667, 0.3333, 0.0683], ["N", 0.8333, 0.6667, 0.0683], ["N", 0.8333, 0.1667, 0.0683], ["Ga", 0.0, 0.5, 0.1095], ["Ga", 0.1667, 0.8333, 0.1095], ["Ga", 0.0, 0.0, 0.1095], ["Ga", 0.1667, 0.3333, 0.1095], ["Ga", 0.3333, 0.6667, 0.1095], ["Ga", 0.3333, 0.1667, 0.1095], ["Ga", 0.5, 0.5, 0.1095], ["Ga", 0.6667, 0.8333, 0.1095], ["Ga", 0.5, 0.0, 0.1095], ["Ga", 0.6667, 0.3333, 0.1095], ["Ga", 0.8333, 0.6667, 0.1095], ["Ga", 0.8333, 0.1667, 0.1095], ["N", 0.1667, 0.6667, 0.123], ["N", 0.3333, 1.0, 0.123], ["N", 0.1667, 0.1667, 0.123], ["N", 0.3333, 0.5, 0.123], ["N", 0.5, 0.8333, 0.123], ["N", 0.5, 0.3333, 0.123], ["N", 0.6667, 0.6667, 0.123], ["N", 0.8333, 1.0, 0.123], ["N", 0.6667, 0.1667, 0.123], ["N", 0.8333, 0.5, 0.123], ["N", 0.0, 0.8333, 0.123], ["N", 1.0, 0.3333, 0.123], ["Ga", 0.1667, 0.6667, 0.1643], ["Ga", 0.3333, 1.0, 0.1643], ["Ga", 0.1667, 0.1667, 0.1643], ["Ga", 0.3333, 0.5, 0.1643], ["Ga", 0.5, 0.8333, 0.1643], ["Ga", 0.5, 0.3333, 0.1643], ["Ga", 0.6667, 0.6667, 0.1643], ["Ga", 0.8333, 1.0, 0.1643], ["Ga", 0.6667, 0.1667, 0.1643], ["Ga", 0.8333, 0.5, 0.1643], ["Ga", 0.0, 0.8333, 0.1643], ["Ga", 1.0, 0.3333, 0.1643], ["N", 0.0, 0.5, 0.1778], ["N", 0.1667, 0.8333, 0.1778], ["N", 0.0, 0.0, 0.1778], ["N", 0.1667, 0.3333, 0.1778], ["N", 0.3333, 0.6667, 0.1778], ["N", 0.3333, 0.1667, 0.1778], ["N", 0.5, 0.5, 0.1778], ["N", 0.6667, 0.8333, 0.1778], ["N", 0.5, 0.0, 0.1778], ["N", 0.6667, 0.3333, 0.1778], ["N", 0.8333, 0.6667, 0.1778], ["N", 0.8333, 0.1667, 0.1778], ["Ga", 0.0, 0.5, 0.2191], ["Ga", 0.1667, 0.8333, 0.2191], ["Ga", 0.0, 0.0, 0.2191], ["Ga", 0.1667, 0.3333, 0.2191], ["Ga", 0.3333, 0.6667, 0.2191], ["Ga", 0.3333, 0.1667, 0.2191], ["Ga", 0.5, 0.5, 0.2191], ["Ga", 0.6667, 0.8333, 0.2191], ["Ga", 0.5, 0.0, 0.2191], ["Ga", 0.6667, 0.3333, 0.2191], ["Ga", 0.8333, 0.6667, 0.2191], ["Ga", 0.8333, 0.1667, 0.2191], ["N", 0.1667, 0.6667, 0.2326], ["N", 0.3333, 1.0, 0.2326], ["N", 0.1667, 0.1667, 0.2326], ["N", 0.3333, 0.5, 0.2326], ["N", 0.5, 0.8333, 0.2326], ["N", 0.5, 0.3333, 0.2326], ["N", 0.6667, 0.6667, 0.2326], ["N", 0.8333, 1.0, 0.2326], ["N", 0.6667, 0.1667, 0.2326], ["N", 0.8333, 0.5, 0.2326], ["N", 0.0, 0.8333, 0.2326], ["N", 1.0, 0.3333, 0.2326], ["H", 0.3333, 1.0, 0.2541], ["H", 0.1667, 0.1667, 0.2541], ["H", 0.3333, 0.5, 0.2541], ["H", 0.5, 0.8333, 0.2541], ["H", 0.6667, 0.6667, 0.2541], ["H", 0.6667, 0.1667, 0.2541], ["H", 0.8333, 0.5, 0.2541], ["H", 0.0, 0.8333, 0.2541], ["H", 1.0, 0.3333, 0.2541], ["O", 0.1866, 0.7713, 0.855], ["O", 0.6833, 0.7855, 0.7216], ["O", 0.2744, 0.6738, 0.7878], ["O", 0.6911, 0.576, 0.6801], ["Ga", 0.3955, 0.4939, 0.7974], ["O", 0.8096, 0.8349, 0.8132], ["Ga", 0.9749, 0.8307, 0.6467], ["O", 0.5548, 0.3122, 0.9099], ["O", 0.0116, 0.751, 0.9092], ["O", 0.5204, 0.0249, 0.6309], ["O", 0.337, 0.1312, 0.8606], ["O", 0.5235, 0.6675, 0.7706], ["Ga", 0.2397, 0.8786, 0.6661], ["Ga", 0.3737, 0.1171, 0.7115], ["O", 0.7818, 0.2985, 0.8342], ["Ga", 0.2987, 0.9349, 0.9386], ["O", 0.6388, 0.3484, 0.632], ["Ga", 0.6522, 0.6498, 0.7472], ["O", 0.4929, 0.4794, 0.9621], ["O", 0.163, 0.7082, 0.6808], ["O", 0.0303, 0.027, 0.961], ["O", 0.6562, 0.333, 0.9635], ["O", 0.8632, 0.7137, 0.9615], ["O", 0.779, 0.5427, 0.8155], ["Ga", 0.4933, 0.8272, 0.9395], ["O", 0.7555, 0.3825, 0.7162], ["O", 0.4756, 0.9528, 0.865], ["Ga", 0.6446, 0.9556, 0.8713], ["O", 0.7366, 0.9315, 0.7686], ["O", 0.8873, 0.8537, 0.6791], ["Ga", 0.6259, 0.4289, 0.7033], ["Ga", 0.9701, 0.215, 0.8823], ["O", 0.3635, 0.6496, 0.9614], ["O", 0.1377, 0.9698, 0.6688], ["Ti", 0.0373, 0.3075, 0.6548], ["Ga", 0.7896, 0.311, 0.9451], ["O", 0.014, 0.989, 0.6257], ["O", 0.0344, 0.5577, 0.8137], ["O", 0.9387, 0.2159, 0.8], ["O", 0.6642, 0.8658, 0.9605], ["O", 0.8056, 0.6508, 0.7617], ["O", 0.5075, 0.6646, 0.9192], ["O", 0.7117, 0.9734, 0.6883], ["O", 0.4559, 0.9604, 0.9602], ["O", 0.8098, 0.3551, 0.9082], ["Ga", 0.498, 0.3283, 0.9454], ["Ga", 0.1632, 0.6024, 0.6529], ["O", 0.9775, 0.4865, 0.7612], ["O", 0.8615, 0.1712, 0.6324], ["Ga", 0.3898, 0.563, 0.6511], ["O", 0.9736, 0.4401, 0.9594], ["O", 0.2225, 0.3938, 0.7747], ["O", 0.4956, 0.9304, 0.7581], ["O", 0.0437, 0.3916, 0.8664], ["Ga", 0.0658, 0.3649, 0.9394], ["Ti", 0.7329, 0.4442, 0.8888], ["Ga", 0.5321, 0.338, 0.764], ["O", 0.0871, 0.1731, 0.6745], ["O", 0.5519, 0.4618, 0.7357], ["O", 0.5105, 0.6749, 0.6771], ["O", 0.9562, 0.3162, 0.6858], ["Ga", 0.6846, 0.0336, 0.6495], ["Ga", 0.1728, 0.1334, 0.6436], ["O", 0.6455, 0.9612, 0.8229], ["O", 0.168, 0.2876, 0.6269], ["Ti", 0.8886, 0.5891, 0.786], ["Ga", 0.7804, 0.2477, 0.6976], ["Ga", 0.4182, 0.0428, 0.8391], ["Ga", 0.9931, 0.8971, 0.8128], ["Ga", 0.6483, 0.3538, 0.8193], ["O", 0.445, 0.1554, 0.7502], ["O", 0.2531, 0.3925, 0.827], ["O", 0.8973, 0.5589, 0.8671], ["Ga", 0.1841, 0.7394, 0.8116], ["O", 0.2789, 0.6123, 0.7338], ["O", 0.3411, 0.8195, 0.916], ["O", 0.182, 0.3308, 0.9628], ["O", 0.7742, 0.1697, 0.7339], ["O", 0.8293, 0.6699, 0.629], ["Ga", 0.1175, 0.2614, 0.8025], ["O", 0.2081, 0.4724, 0.9151], ["O", 0.344, 0.1573, 0.6313], ["O", 0.2123, 0.4681, 0.6664], ["O", 0.3171, 0.9315, 0.8086], ["O", 0.1465, 0.8338, 0.9624], ["O", 0.6653, 0.1729, 0.6692], ["Ga", 0.2012, 0.1581, 0.9428], ["Ga", 0.7953, 0.1437, 0.8238], ["Ga", 0.4462, 0.0341, 0.779], ["O", 0.6541, 0.7858, 0.8712], ["O", 0.715, 0.5975, 0.9015], ["O", 0.3374, 0.6324, 0.8654], ["Ga", 0.665, 0.5195, 0.644], ["O", 0.1144, 0.093, 0.8143], ["O", 0.1355, 0.2166, 0.8741], ["Ga", 0.3224, 0.7794, 0.8784], ["O", 0.3538, 0.1712, 0.9646], ["O", 0.5007, 0.5125, 0.6298], ["O", 0.1946, 0.0635, 0.7199], ["O", 0.8597, 0.8933, 0.9197], ["Ga", 0.4042, 0.7428, 0.7565], ["O", 0.6477, 0.9507, 0.9118], ["O", 0.2001, 0.0122, 0.9217], ["O", 0.3294, 0.6688, 0.6299], ["O", 0.4124, 0.4525, 0.8738], ["O", 0.9366, 0.0358, 0.7272], ["O", 0.6058, 0.3644, 0.8588], ["O", 0.3328, 0.3167, 0.9223], ["Ti", 0.6889, 0.7972, 0.6813], ["Ti", 0.0459, 0.026, 0.6986], ["Ga", 0.2299, 0.4272, 0.8646], ["O", 0.8205, 0.0957, 0.8619], ["Ga", 0.804, 0.02, 0.9372], ["O", 0.5326, 0.1598, 0.8108], ["Ga", 0.8134, 0.3372, 0.7503], ["O", 0.9558, 0.194, 0.9205], ["O", 0.4803, 0.2712, 0.6877], ["O", 0.7054, 0.361, 0.7763], ["Ga", 0.5053, 0.1697, 0.654], ["Ti", 0.658, 0.827, 0.8007], ["O", 0.5195, 0.649, 0.8202], ["O", 0.0221, 0.465, 0.6313], ["Ti", 0.3622, 0.5057, 0.9359], ["O", 0.7948, 0.1566, 0.9615], ["Ga", 0.1591, 0.5181, 0.7624], ["Ga", 0.024, 0.7499, 0.8714], ["Ti", 0.761, 0.9861, 0.7323], ["Ga", 0.9489, 0.4544, 0.8437], ["Ti", 0.6937, 0.7438, 0.9074], ["Ga", 0.5001, 0.6274, 0.8574], ["O", 0.04, 0.7778, 0.7963], ["O", 0.1336, 0.8048, 0.6307], ["O", 0.0254, 0.899, 0.8531], ["O", 0.3969, 0.0148, 0.6827], ["Ga", 0.1555, 0.09, 0.853], ["O", 0.6791, 0.8687, 0.6352], ["Ga", 0.4348, 0.3012, 0.8813], ["Ti", 0.9978, 0.8412, 0.9388], ["O", 0.483, 0.3844, 0.7969]]}, "structure_after_r2scan": {"lattice_angstrom": [[9.567, 5.524, 0.0], [-9.567, 5.524, 0.0], [0.0, 0.0, 47.423]], "sites_fractional": [["Ga", 0.0035, 0.496, 0.5928], ["Ga", 0.1647, 0.8323, 0.5921], ["Ga", 0.0001, 0.9996, 0.5877], ["Ga", 0.1678, 0.3282, 0.5895], ["Ga", 0.3329, 0.6696, 0.591], ["Ga", 0.3376, 0.1665, 0.5916], ["Ga", 0.497, 0.5011, 0.5901], ["Ga", 0.6693, 0.8389, 0.5961], ["Ga", 0.5018, 0.0015, 0.5926], ["Ga", 0.6659, 0.3348, 0.593], ["Ga", 0.8353, 0.6682, 0.5895], ["Ga", 0.8397, 0.1692, 0.5929], ["N", 0.1649, 0.6661, 0.5783], ["N", 0.334, 0.998, 0.5786], ["N", 0.172, 0.1641, 0.5763], ["N", 0.3317, 0.5011, 0.5777], ["N", 0.5033, 0.8355, 0.5792], ["N", 0.5008, 0.3351, 0.5779], ["N", 0.6666, 0.671, 0.5789], ["N", 0.8313, 0.0001, 0.5782], ["N", 0.671, 0.1708, 0.5794], ["N", 0.8356, 0.4984, 0.5793], ["N", 0.0006, 0.8313, 0.5765], ["N", 0.0021, 0.3318, 0.5775], ["Ga", 0.1661, 0.6665, 0.5372], ["Ga", 0.3334, 0.9995, 0.5374], ["Ga", 0.1681, 0.1666, 0.536], ["Ga", 0.333, 0.5004, 0.5367], ["Ga", 0.5014, 0.8341, 0.5378], ["Ga", 0.5001, 0.3333, 0.5369], ["Ga", 0.6667, 0.6687, 0.5374], ["Ga", 0.8315, 0.9997, 0.5372], ["Ga", 0.6676, 0.1675, 0.5378], ["Ga", 0.8337, 0.499, 0.5375], ["Ga", 0.0006, 0.8328, 0.5361], ["Ga", 0.9996, 0.3328, 0.5369], ["N", 0.0, 0.5, 0.5234], ["N", 0.1667, 0.8333, 0.5234], ["N", 0.0, 0.0, 0.5234], ["N", 0.1667, 0.3333, 0.5234], ["N", 0.3333, 0.6667, 0.5234], ["N", 0.3333, 0.1667, 0.5234], ["N", 0.5, 0.5, 0.5234], ["N", 0.6667, 0.8333, 0.5234], ["N", 0.5, 0.0, 0.5234], ["N", 0.6667, 0.3333, 0.5234], ["N", 0.8333, 0.6667, 0.5234], ["N", 0.8333, 0.1667, 0.5234], ["Ga", 0.0, 0.5, 0.4821], ["Ga", 0.1667, 0.8333, 0.4821], ["Ga", 0.0, 0.0, 0.4821], ["Ga", 0.1667, 0.3333, 0.4821], ["Ga", 0.3333, 0.6667, 0.4821], ["Ga", 0.3333, 0.1667, 0.4821], ["Ga", 0.5, 0.5, 0.4821], ["Ga", 0.6667, 0.8333, 0.4821], ["Ga", 0.5, 0.0, 0.4821], ["Ga", 0.6667, 0.3333, 0.4821], ["Ga", 0.8333, 0.6667, 0.4821], ["Ga", 0.8333, 0.1667, 0.4821], ["N", 0.1667, 0.6667, 0.4686], ["N", 0.3333, 1.0, 0.4686], ["N", 0.1667, 0.1667, 0.4686], ["N", 0.3333, 0.5, 0.4686], ["N", 0.5, 0.8333, 0.4686], ["N", 0.5, 0.3333, 0.4686], ["N", 0.6667, 0.6667, 0.4686], ["N", 0.8333, 1.0, 0.4686], ["N", 0.6667, 0.1667, 0.4686], ["N", 0.8333, 0.5, 0.4686], ["N", 0.0, 0.8333, 0.4686], ["N", 1.0, 0.3333, 0.4686], ["Ga", 0.1667, 0.6667, 0.4273], ["Ga", 0.3333, 1.0, 0.4273], ["Ga", 0.1667, 0.1667, 0.4273], ["Ga", 0.3333, 0.5, 0.4273], ["Ga", 0.5, 0.8333, 0.4273], ["Ga", 0.5, 0.3333, 0.4273], ["Ga", 0.6667, 0.6667, 0.4273], ["Ga", 0.8333, 1.0, 0.4273], ["Ga", 0.6667, 0.1667, 0.4273], ["Ga", 0.8333, 0.5, 0.4273], ["Ga", 0.0, 0.8333, 0.4273], ["Ga", 1.0, 0.3333, 0.4273], ["N", 0.0, 0.5, 0.4138], ["N", 0.1667, 0.8333, 0.4138], ["N", 0.0, 0.0, 0.4138], ["N", 0.1667, 0.3333, 0.4138], ["N", 0.3333, 0.6667, 0.4138], ["N", 0.3333, 0.1667, 0.4138], ["N", 0.5, 0.5, 0.4138], ["N", 0.6667, 0.8333, 0.4138], ["N", 0.5, 0.0, 0.4138], ["N", 0.6667, 0.3333, 0.4138], ["N", 0.8333, 0.6667, 0.4138], ["N", 0.8333, 0.1667, 0.4138], ["Ga", 0.0, 0.5, 0.3726], ["Ga", 0.1667, 0.8333, 0.3726], ["Ga", 0.0, 0.0, 0.3726], ["Ga", 0.1667, 0.3333, 0.3726], ["Ga", 0.3333, 0.6667, 0.3726], ["Ga", 0.3333, 0.1667, 0.3726], ["Ga", 0.5, 0.5, 0.3726], ["Ga", 0.6667, 0.8333, 0.3726], ["Ga", 0.5, 0.0, 0.3726], ["Ga", 0.6667, 0.3333, 0.3726], ["Ga", 0.8333, 0.6667, 0.3726], ["Ga", 0.8333, 0.1667, 0.3726], ["N", 0.1667, 0.6667, 0.3591], ["N", 0.3333, 1.0, 0.3591], ["N", 0.1667, 0.1667, 0.3591], ["N", 0.3333, 0.5, 0.3591], ["N", 0.5, 0.8333, 0.3591], ["N", 0.5, 0.3333, 0.3591], ["N", 0.6667, 0.6667, 0.3591], ["N", 0.8333, 1.0, 0.3591], ["N", 0.6667, 0.1667, 0.3591], ["N", 0.8333, 0.5, 0.3591], ["N", 0.0, 0.8333, 0.3591], ["N", 1.0, 0.3333, 0.3591], ["H", 0.3333, 1.0, 0.3376], ["H", 0.1667, 0.1667, 0.3376], ["H", 0.3333, 0.5, 0.3376], ["H", 0.5, 0.8333, 0.3376], ["H", 0.6667, 0.6667, 0.3376], ["H", 0.6667, 0.1667, 0.3376], ["H", 0.8333, 0.5, 0.3376], ["H", 0.0, 0.8333, 0.3376], ["H", 1.0, 0.3333, 0.3376], ["Ga", 0.9977, 0.4953, 0.9985], ["Ga", 0.162, 0.8322, 0.0007], ["Ga", 0.0039, 0.004, 0.0001], ["Ga", 0.1674, 0.3327, 0.0016], ["Ga", 0.3349, 0.6648, 0.9994], ["Ga", 0.3358, 0.1672, 0.0032], ["Ga", 0.4993, 0.5012, 0.0006], ["Ga", 0.6652, 0.8362, 0.9984], ["Ga", 0.4932, 0.9964, 0.9989], ["Ga", 0.6643, 0.3348, 0.0024], ["Ga", 0.835, 0.6731, 0.9989], ["Ga", 0.8262, 0.1642, 0.0003], ["N", 0.1648, 0.663, 0.0118], ["N", 0.3306, 0.9971, 0.0143], ["N", 0.1686, 0.1681, 0.0146], ["N", 0.3329, 0.4997, 0.0143], ["N", 0.4985, 0.8335, 0.0133], ["N", 0.5008, 0.3368, 0.0151], ["N", 0.6662, 0.6697, 0.0125], ["N", 0.8339, 0.0011, 0.0126], ["N", 0.66, 0.164, 0.0137], ["N", 0.8358, 0.5039, 0.0125], ["N", 0.9993, 0.8365, 0.0145], ["N", 0.9969, 0.33, 0.0133], ["Ga", 0.1666, 0.6659, 0.054], ["Ga", 0.3334, 0.9991, 0.055], ["Ga", 0.1664, 0.1665, 0.0553], ["Ga", 0.3336, 0.5003, 0.055], ["Ga", 0.5, 0.8335, 0.0543], ["Ga", 0.5002, 0.3343, 0.0556], ["Ga", 0.667, 0.6677, 0.0541], ["Ga", 0.8333, 0.9998, 0.0542], ["Ga", 0.6651, 0.1654, 0.0548], ["Ga", 0.8346, 0.5016, 0.0543], ["Ga", 0.9999, 0.8339, 0.0549], ["Ga", 0.9994, 0.3329, 0.0546], ["N", 0.0, 0.5, 0.0683], ["N", 0.1667, 0.8333, 0.0683], ["N", 0.0, 0.0, 0.0683], ["N", 0.1667, 0.3333, 0.0683], ["N", 0.3333, 0.6667, 0.0683], ["N", 0.3333, 0.1667, 0.0683], ["N", 0.5, 0.5, 0.0683], ["N", 0.6667, 0.8333, 0.0683], ["N", 0.5, 0.0, 0.0683], ["N", 0.6667, 0.3333, 0.0683], ["N", 0.8333, 0.6667, 0.0683], ["N", 0.8333, 0.1667, 0.0683], ["Ga", 0.0, 0.5, 0.1095], ["Ga", 0.1667, 0.8333, 0.1095], ["Ga", 0.0, 0.0, 0.1095], ["Ga", 0.1667, 0.3333, 0.1095], ["Ga", 0.3333, 0.6667, 0.1095], ["Ga", 0.3333, 0.1667, 0.1095], ["Ga", 0.5, 0.5, 0.1095], ["Ga", 0.6667, 0.8333, 0.1095], ["Ga", 0.5, 0.0, 0.1095], ["Ga", 0.6667, 0.3333, 0.1095], ["Ga", 0.8333, 0.6667, 0.1095], ["Ga", 0.8333, 0.1667, 0.1095], ["N", 0.1667, 0.6667, 0.123], ["N", 0.3333, 1.0, 0.123], ["N", 0.1667, 0.1667, 0.123], ["N", 0.3333, 0.5, 0.123], ["N", 0.5, 0.8333, 0.123], ["N", 0.5, 0.3333, 0.123], ["N", 0.6667, 0.6667, 0.123], ["N", 0.8333, 1.0, 0.123], ["N", 0.6667, 0.1667, 0.123], ["N", 0.8333, 0.5, 0.123], ["N", 0.0, 0.8333, 0.123], ["N", 1.0, 0.3333, 0.123], ["Ga", 0.1667, 0.6667, 0.1643], ["Ga", 0.3333, 1.0, 0.1643], ["Ga", 0.1667, 0.1667, 0.1643], ["Ga", 0.3333, 0.5, 0.1643], ["Ga", 0.5, 0.8333, 0.1643], ["Ga", 0.5, 0.3333, 0.1643], ["Ga", 0.6667, 0.6667, 0.1643], ["Ga", 0.8333, 1.0, 0.1643], ["Ga", 0.6667, 0.1667, 0.1643], ["Ga", 0.8333, 0.5, 0.1643], ["Ga", 0.0, 0.8333, 0.1643], ["Ga", 1.0, 0.3333, 0.1643], ["N", 0.0, 0.5, 0.1778], ["N", 0.1667, 0.8333, 0.1778], ["N", 0.0, 0.0, 0.1778], ["N", 0.1667, 0.3333, 0.1778], ["N", 0.3333, 0.6667, 0.1778], ["N", 0.3333, 0.1667, 0.1778], ["N", 0.5, 0.5, 0.1778], ["N", 0.6667, 0.8333, 0.1778], ["N", 0.5, 0.0, 0.1778], ["N", 0.6667, 0.3333, 0.1778], ["N", 0.8333, 0.6667, 0.1778], ["N", 0.8333, 0.1667, 0.1778], ["Ga", 0.0, 0.5, 0.2191], ["Ga", 0.1667, 0.8333, 0.2191], ["Ga", 0.0, 0.0, 0.2191], ["Ga", 0.1667, 0.3333, 0.2191], ["Ga", 0.3333, 0.6667, 0.2191], ["Ga", 0.3333, 0.1667, 0.2191], ["Ga", 0.5, 0.5, 0.2191], ["Ga", 0.6667, 0.8333, 0.2191], ["Ga", 0.5, 0.0, 0.2191], ["Ga", 0.6667, 0.3333, 0.2191], ["Ga", 0.8333, 0.6667, 0.2191], ["Ga", 0.8333, 0.1667, 0.2191], ["N", 0.1667, 0.6667, 0.2326], ["N", 0.3333, 1.0, 0.2326], ["N", 0.1667, 0.1667, 0.2326], ["N", 0.3333, 0.5, 0.2326], ["N", 0.5, 0.8333, 0.2326], ["N", 0.5, 0.3333, 0.2326], ["N", 0.6667, 0.6667, 0.2326], ["N", 0.8333, 1.0, 0.2326], ["N", 0.6667, 0.1667, 0.2326], ["N", 0.8333, 0.5, 0.2326], ["N", 0.0, 0.8333, 0.2326], ["N", 1.0, 0.3333, 0.2326], ["H", 0.3333, 1.0, 0.2541], ["H", 0.1667, 0.1667, 0.2541], ["H", 0.3333, 0.5, 0.2541], ["H", 0.5, 0.8333, 0.2541], ["H", 0.6667, 0.6667, 0.2541], ["H", 0.6667, 0.1667, 0.2541], ["H", 0.8333, 0.5, 0.2541], ["H", 0.0, 0.8333, 0.2541], ["H", 1.0, 0.3333, 0.2541], ["O", 0.1784, 0.7794, 0.8554], ["O", 0.6808, 0.795, 0.721], ["O", 0.2656, 0.6838, 0.7889], ["O", 0.6857, 0.5828, 0.6796], ["Ga", 0.3864, 0.506, 0.7977], ["O", 0.8033, 0.8484, 0.8113], ["Ga", 0.9725, 0.834, 0.6468], ["O", 0.5511, 0.316, 0.9096], ["O", 0.0031, 0.7582, 0.9091], ["O", 0.5184, 0.0283, 0.6309], ["O", 0.3291, 0.1402, 0.8612], ["O", 0.5122, 0.6782, 0.77], ["Ga", 0.2356, 0.881, 0.6666], ["Ga", 0.3684, 0.1237, 0.7116], ["O", 0.775, 0.3092, 0.8338], ["Ga", 0.2947, 0.9385, 0.9387], ["O", 0.6366, 0.3521, 0.6318], ["Ga", 0.6422, 0.6606, 0.7473], ["O", 0.4901, 0.4823, 0.9617], ["O", 0.1593, 0.7099, 0.6808], ["O", 0.0293, 0.0305, 0.9611], ["O", 0.6552, 0.3374, 0.9632], ["O", 0.8589, 0.7177, 0.9615], ["O", 0.768, 0.5532, 0.8153], ["Ga", 0.4884, 0.8306, 0.9392], ["O", 0.7517, 0.3944, 0.7158], ["O", 0.4683, 0.9615, 0.8653], ["Ga", 0.6373, 0.9618, 0.8704], ["O", 0.7181, 0.9407, 0.7675], ["O", 0.8825, 0.8583, 0.6788], ["Ga", 0.6188, 0.4376, 0.7034], ["Ga", 0.9622, 0.2254, 0.8822], ["O", 0.3589, 0.6506, 0.9611], ["O", 0.1332, 0.9721, 0.6691], ["Ti", 0.0337, 0.3094, 0.6545], ["Ga", 0.7885, 0.3162, 0.9446], ["O", 0.0125, 0.9916, 0.6256], ["O", 0.0245, 0.569, 0.814], ["O", 0.931, 0.2224, 0.8003], ["O", 0.6596, 0.869, 0.9602], ["O", 0.796, 0.662, 0.7617], ["O", 0.5031, 0.6709, 0.9189], ["O", 0.7083, 0.9797, 0.6879], ["O", 0.4518, 0.962, 0.9603], ["O", 0.8066, 0.3621, 0.9079], ["Ga", 0.4967, 0.3315, 0.9452], ["Ga", 0.1618, 0.604, 0.6532], ["O", 0.966, 0.4959, 0.7617], ["O", 0.8589, 0.1744, 0.6323], ["Ga", 0.3872, 0.5643, 0.651], ["O", 0.9722, 0.443, 0.9594], ["O", 0.2133, 0.4053, 0.7753], ["O", 0.4759, 0.9411, 0.758], ["O", 0.037, 0.402, 0.8666], ["Ga", 0.0643, 0.3688, 0.9391], ["Ti", 0.7271, 0.4507, 0.8886], ["Ga", 0.5224, 0.3501, 0.7639], ["O", 0.0794, 0.1738, 0.6744], ["O", 0.5447, 0.4731, 0.7354], ["O", 0.5048, 0.6797, 0.6771], ["O", 0.9546, 0.3274, 0.6851], ["Ga", 0.6822, 0.039, 0.6496], ["Ga", 0.1697, 0.1356, 0.6439], ["O", 0.6372, 0.971, 0.8232], ["O", 0.1651, 0.2896, 0.627], ["Ti", 0.8785, 0.5998, 0.7859], ["Ga", 0.78, 0.2623, 0.697], ["Ga", 0.4101, 0.0525, 0.8397], ["Ga", 0.9863, 0.909, 0.8125], ["Ga", 0.6409, 0.3639, 0.8192], ["O", 0.435, 0.1675, 0.7505], ["O", 0.2459, 0.4051, 0.8277], ["O", 0.8892, 0.5676, 0.867], ["Ga", 0.1745, 0.7503, 0.8121], ["O", 0.2634, 0.624, 0.7345], ["O", 0.3347, 0.8228, 0.9162], ["O", 0.179, 0.3321, 0.9623], ["O", 0.7706, 0.1808, 0.7331], ["O", 0.8284, 0.6729, 0.6289], ["Ga", 0.1111, 0.273, 0.8033], ["O", 0.2059, 0.4751, 0.9145], ["O", 0.3415, 0.1601, 0.6315], ["O", 0.2102, 0.4695, 0.6664], ["O", 0.3059, 0.943, 0.8095], ["O", 0.143, 0.8372, 0.9624], ["O", 0.6628, 0.1794, 0.6692], ["Ga", 0.1993, 0.1627, 0.9427], ["Ga", 0.7873, 0.1532, 0.8239], ["Ga", 0.4326, 0.0465, 0.7796], ["O", 0.6491, 0.7929, 0.871], ["O", 0.708, 0.6033, 0.9014], ["O", 0.333, 0.6424, 0.8657], ["Ga", 0.6637, 0.5232, 0.6438], ["O", 0.1094, 0.1045, 0.8147], ["O", 0.127, 0.2255, 0.8741], ["Ga", 0.3159, 0.7883, 0.8783], ["O", 0.3519, 0.1751, 0.9644], ["O", 0.4995, 0.5162, 0.6296], ["O", 0.1885, 0.0683, 0.7198], ["O", 0.8556, 0.9006, 0.9198], ["Ga", 0.3913, 0.7542, 0.757], ["O", 0.6414, 0.9545, 0.9113], ["O", 0.1954, 0.0153, 0.9218], ["O", 0.327, 0.6699, 0.6298], ["O", 0.408, 0.4622, 0.8742], ["O", 0.9315, 0.0438, 0.7272], ["O", 0.5992, 0.3742, 0.8588], ["O", 0.3306, 0.3209, 0.9219], ["Ti", 0.6838, 0.8008, 0.6807], ["Ti", 0.0387, 0.0283, 0.6988], ["Ga", 0.2241, 0.4374, 0.8657], ["O", 0.8124, 0.1059, 0.862], ["Ga", 0.797, 0.0249, 0.9367], ["O", 0.5231, 0.1704, 0.8114], ["Ga", 0.8034, 0.3455, 0.7502], ["O", 0.9493, 0.1999, 0.9203], ["O", 0.476, 0.2776, 0.6878], ["O", 0.6949, 0.3705, 0.7761], ["Ga", 0.5016, 0.173, 0.6542], ["Ti", 0.6493, 0.8388, 0.7998], ["O", 0.513, 0.6607, 0.82], ["O", 0.023, 0.4678, 0.6308], ["Ti", 0.3612, 0.5105, 0.9354], ["O", 0.789, 0.1595, 0.9614], ["Ga", 0.1477, 0.5283, 0.7635], ["Ga", 0.0156, 0.7585, 0.8712], ["Ti", 0.7559, 0.9963, 0.7307], ["Ga", 0.9422, 0.4635, 0.8437], ["Ti", 0.69, 0.7518, 0.907], ["Ga", 0.4939, 0.6353, 0.857], ["O", 0.0314, 0.7883, 0.7961], ["O", 0.1337, 0.8105, 0.6307], ["O", 0.0168, 0.9075, 0.8529], ["O", 0.392, 0.0206, 0.6829], ["Ga", 0.1479, 0.0991, 0.8533], ["O", 0.6768, 0.8725, 0.6352], ["Ga", 0.4297, 0.3102, 0.8817], ["Ti", 0.9936, 0.8477, 0.9391], ["O", 0.4734, 0.3966, 0.7967]]}, "definitions": "The barrier for holes is the channel's valence edge less the insulator's, and that for electrons is the insulator's conduction edge less the channel's. By our own rule, the glass's valence edge passes over one filled level for every 20 anions, which in oxides usually puts it 0.2 to 0.7 eV under the highest, and with nitrogen can put it further. Its conduction edge passes over up to as many empty levels that are spread over fewer than ten atoms.", "run_times": ["r²SCAN and HSE06 on the channel's crystal (4 atoms): 11 s on 16 vCPUs (Intel Xeon).", "melt, quench and vibrations of the glass with PET-MAD, 6 runs (117 atoms): 940 to 2,335 s each on 4 vCPUs (AMD EPYC, Intel Xeon).", "r²SCAN relaxation of the glass in the DFT code, 6 runs (117 atoms): 275 to 607 s each on 16 vCPUs (Intel Xeon).", "levels of the glass in the DFT code, once with HSE06 and twice with dielectric-dependent PBE0, 6 runs (117 atoms): 354 to 518 s each on 16 vCPUs (AMD EPYC, Intel Xeon).", "melt and quench of the insulator on the channel with PET-MAD, 10 runs (307 atoms): 1,610 to 1,977 s each on 16 vCPUs (AMD EPYC).", "r²SCAN relaxation of the stack in the DFT code, 10 runs (397 atoms): 468 to 921 s each on 16 vCPUs (AMD EPYC, Intel Xeon)."]}